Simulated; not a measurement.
{"formula": "PdSnTe3", "space_group": "C2/m", "property": "spin–orbit splittings at the band edges", "method": {"name": "r²SCAN with spin–orbit coupling", "program": "dft", "known_error": "In our tests on 11 semiconductors with no atom heavier than tellurium, r²SCAN's split-off energies were typically 5% under the measured ones (in Carrier and Wei, arXiv:cond-mat/0403409), while its gaps are usually too narrow, and its spin splittings have had only one test against measurement (Sakano et al., arXiv:1205.3005)."}, "notes": ["The bands, and so the gap, were made self-consistent with spin–orbit coupling, with no atom moved.", "The crystal has an inversion, which with time reversal keeps every level twofold, so no band's spins are split.", "Coordinates of k are in the reciprocal axes of the conventional cell.", "The remaining notes are on the crystal's structure and ground state.", "Without spin–orbit coupling, a narrow gap in r²SCAN+rVV10 of a compound of Sb, Te, Hg or Tl can be too wide as well as too narrow."], "caution": "Some of these results are doubtful; see the notes after them.", "values": {"r²SCAN_gap_without_the_coupling_eV": 0.43, "r²SCAN_gap_with_the_coupling_eV": 0.33, "valence_top_at": "Γ", "conduction_bottom_at": "near k = (0.22, 0.4, −0.27)", "valence_spin_splitting_meV": 0, "valence_spin_splitting_coefficient_α_eV_Å": 0, "conduction_spin_splitting_meV": 0, "conduction_spin_splitting_coefficient_α_eV_Å": 0}, "structure": {"cell": {"a": 16.55, "b": 4.036, "c": 10.123, "beta": 105.5}, "sites": [["Pd", "4i", 0.1273, 0, 0.4713], ["Sn", "4i", 0.4112, 0, 0.193], ["Te", "4i", 0.1332, 0, 0.9965], ["Te", "4i", 0.3052, 0, 0.3662], ["Te", "4i", 0.4148, 0, 0.7004]], "relaxed_in": "r²SCAN+rVV10", "starting_structure": "a guess, made by putting other elements into a known structure and scaling its cell"}, "ground_state": {"method": "r²SCAN+rVV10", "program": "dft", "energy_above_hull_meV_per_atom": 119, "magnetic_order": "none"}, "notes_on_the_results": {"notes": ["In so narrow a gap the coupling may have inverted the bands, which this calculation doesn't check.", "Without the coupling, neither edge is a threefold level that lies clear of the other bands, so no split-off energy is given."]}, "run_times": {"this_property": ["r²SCAN single point, 2 runs (10 atoms): 7 s (36 k-points) and 17 s (120 k-points) on 4 vCPUs (AMD EPYC).", "r²SCAN single point with band energies, 2 runs (10 atoms, 81 k-points): 12 s (bands at 46 k-points) and 17 s (bands at 132 k-points) on 16 vCPUs (AMD EPYC).", "r²SCAN single point with band energies (10 atoms, 81 k-points, bands at 40 k-points): 25 s on 4 vCPUs (AMD EPYC).", "r²SCAN+SOC single point with band energies (10 atoms, 60 k-points, with a search for the band edges over many further k-points): 28 s on 16 vCPUs (AMD EPYC).", "Together these used 18 vCPU-minutes."]}}